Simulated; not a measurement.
{"formula": "Sc4HfCo5", "space_group": "P4/mmm", "property": "Bader charges", "method": {"name": "r²SCAN, with Bader's analysis of the density", "program": "our DFT code", "known_error": "In our tests on over 100 crystals, our DFT code's and VASP's mean charges of an element differed by 0.01 e in the median, and by about 0.3 e at most, in perchlorates, where our DFT code's match a calculation with all the electrons."}, "notes": ["Sites are numbered by element in the order of the structure's list, and are given only where an element's atoms differ by 0.05 e or more.", "A Bader charge is not an oxidation state: in a salt it's usually smaller, and in an alloy it also counts how the atoms share the space.", "Our own script averages the atoms' charges, and gives any maximum of the density on a bond between two like atoms of a non-metal or metalloid to those atoms.", "Electrons between the atoms, as in an electride, count as an atom's unless the density has a maximum there.", "The values leave out spin–orbit coupling.", "The remaining notes are on the crystal's structure and ground state.", "r²SCAN puts the magnetic metals Cr, Fe and Co too low in energy beside many of their compounds, so one that has been made can seem unstable, most of all where that element is among its competing phases.", "r²SCAN can give a metal moments that are too large, or that the real one lacks, and can choose the wrong order."], "values": {"mean_charges_e": {"Sc": 1.43, "Hf": 1.36, "Co": -1.42}, "charges_of_unlike_sites_e": {"Co1": -1.44, "Co2": -1.36, "Co3": -1.46}, "mean_basin_volumes_Å3": {"Sc": 10.8, "Hf": 13.8, "Co": 19.7}}, "structure": {"cell": {"a": 3.144, "c": 15.736}, "sites": [["Sc", "2g", 0, 0, 0.2019], ["Sc", "2g", 0, 0, 0.4005], ["Hf", "1a", 0, 0, 0], ["Co", "1d", 0.5, 0.5, 0.5], ["Co", "2h", 0.5, 0.5, 0.096], ["Co", "2h", 0.5, 0.5, 0.2993]], "relaxed_in": "r²SCAN", "starting_structure": "a calculated one from the Open Quantum Materials Database"}, "ground_state": {"method": "r²SCAN", "program": "our DFT code", "energy_above_hull_meV_per_atom": 5, "magnetic_order": "ferromagnetic"}, "run_times": {"this_property": ["Our DFT code, r²SCAN single point with Bader charges (10 atoms, 576 k-points, spin-polarised): 46 s on 16 vCPUs (AMD EPYC)."]}}